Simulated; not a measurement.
{"formula": "CoSi", "space_group": "P2_13", "property": "the elastic constants, and the bulk, shear and Young's moduli", "method": {"name": "small strains, starting from the crystal as relaxed in revPBE", "program": "our DFT code", "run_in": "revPBE", "as_run": ["Our DFT code strained the relaxed crystal, in revPBE."], "in_general": "The cell is strained slightly along each independent direction, its atoms are relaxed, and the elastic constants are read from the stresses, in the ground state's own method and magnetic order. The moduli are Hill's means for a dense polycrystal at 0 K. They say how a perfect crystal gives at first, and nothing of when it yields or breaks. Our DFT code, VASP or ABINIT gives the forces and stresses, and our own scripts fit the constants to them. Outside our DFT code they also relax the atoms, and they correct VASP's stress for its cutoff."}, "notes": ["Our DFT code strained the relaxed crystal, in revPBE."], "structure": {"cell": {"a": 4.451}, "sites": [["Co", "4a", 0.1051, 0.1051, 0.1051], ["Si", "4a", 0.4068, 0.4068, 0.4068]], "relaxed_in": "revPBE", "starting_structure": "a measured one from the Crystallography Open Database"}, "values": {"bulk_modulus_in_GPa": 211, "shear_modulus_in_GPa": 113, "Young's_modulus_in_GPa": 287}, "notes_on_the_results": {"notes": ["Elastic constants in GPa (atoms relaxed under strains of about 2%): C₁₁ = 353, C₁₂ = 141, C₄₄ = 117.", "A polycrystal, by Hill's mean: bulk modulus 211 GPa, shear modulus 113 GPa, Young's modulus 287 GPa, Poisson's ratio 0.27."]}, "run_times": {"this_calculation": ["Our DFT code, revPBE relaxation in a fixed cell for the elastic constants, 2 runs (8 atoms, 15×15×15 k-mesh, 4 steps): 82 s each on 16 vCPUs (AMD EPYC)."]}}